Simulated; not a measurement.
{"formula": "K2RuCl6", "space_group": "C2/m", "property": "refractive index and optical absorption", "method": {"name": "r²SCAN+rVV10 by independent particles, moved to HSE06's gap, without excitons, local fields, phonons or spin–orbit coupling", "program": "dft", "known_error": "We have no test on magnets, and in our tests on 54 other crystals with direct gaps over 1.2 eV, it missed the refractive index measured below the gap by 3% on average."}, "notes": ["The onsets share the error of HSE06's gap. In our one test on a magnet of a 4d or 5d metal HSE06's gap was about 2 eV wider than the measured one, and in 44 magnetic insulators of 3d metals it missed by 0.7 eV on average.", "The remaining notes are on the crystal's structure and ground state.", "Without a U, the gap in r²SCAN+rVV10 of a compound with moments on an open d shell can be several times too narrow.", "r²SCAN+rVV10 can choose the wrong magnetic order, or give one to a crystal that really has none."], "caution": "Some of these results are doubtful; see the notes after them.", "structure": {"cell": {"a": 11.552, "b": 6.974, "c": 11.492, "beta": 104.25}, "sites": [["K", "4i", 0.1192, 0, 0.3707], ["K", "4i", 0.3785, 0, 0.1277], ["Ru", "4i", 0.2512, 0, 0.7492], ["Cl", "4i", 0.1099, 0, 0.8598], ["Cl", "4i", 0.3929, 0, 0.6398], ["Cl", "8j", 0.1411, 0.2623, 0.1239], ["Cl", "8j", 0.1429, 0.2375, 0.623]], "relaxed_in": "r²SCAN+rVV10", "starting_structure": "a calculated one from the Materials Project"}, "values": {"refractive_index_at_long_wavelengths": 1.98, "electronic_permittivity": 3.9, "refractive_index_at_589_nm": 2.09, "refractive_index_at_589_nm_by_polarisation": {"along b": 2.04, "at 44° from c": 2.04, "at 30° from a": 2.2}, "birefringence_at_long_wavelengths": 0.103, "birefringence_at_589_nm": 0.169, "abbe_number": null, "onset_of_direct_absorption_at_1_per_μm_eV": 2.95, "onset_above_band_gap_eV": 1.16, "onset_of_direct_absorption_at_10_per_μm_eV": 3.07, "direct_absorption_at_589_nm_per_μm": 0.54, "efficiency_of_an_ideal_solar_cell_0.5_μm_thick_by_direct_absorption_percent": 8.6}, "ground_state": {"method": "r²SCAN+rVV10", "program": "dft", "energy_above_hull_meV_per_atom": 0, "magnetic_order": "antiferromagnetic"}, "notes_on_the_results": {"notes": ["Every transition is moved up by 1.41 eV, which makes the least direct gap 1.80 eV, as in HSE06. That is also its band gap, to within 0.02 eV.", "The transition across r²SCAN+rVV10's least direct gap is forbidden or nearly so: its Kane energy 2|p|²/m is under 0.01 eV. No transition at that point up to 3.0 eV higher has a mean Kane energy of 1 eV.", "Direct absorption that is under 1 per μm, but can still matter in a thick piece, begins at the least direct gap of 1.80 eV.", "Some polarisation reaches 1 per μm at 2.08 eV, but from 2.55 to 2.94 eV none does, and only at 3.04 eV do they all. The first polarisation lies along b and the last nearly perpendicular to the bc plane, 90° apart. In between, the strongest absorption falls back to 0.02 per μm, at 2.34 eV.", "Up to 9 eV, the mean ε₂, smoothed, has peaks of 3.3 at 3.2 eV, 3.4 at 3.5 eV, 3.8 at 5.3 eV and 2.9 at 6.9 eV.", "Light of 589 nm lies above the direct gap, so the index there is the real part of a complex one, which we haven't tested and which can change fast with the wavelength. The mean index rises by 0.1204 from 656 to 486 nm, for an Abbe number of 9.1, which doesn't count, since the crystal absorbs at or near those wavelengths.", "Sunlight (AM1.5G) offers 20.0 mA/cm² above the band gap of 1.79 eV, of which a film 500 nm thick on a mirror, with no reflection at its front, absorbs 6.4. With only the radiative loss of a perfect absorber with that gap, a film's efficiency would be 8.6%. That is as uncertain as the absorption near the edge.", "The shift exceeds the gap that it corrects, so the strength of the absorption near the edge is uncertain. Where that absorption is strong, the index is uncertain too, even at long wavelengths. In a magnet one shift for all transitions is crude, and those within an ion's own shell, which colour many such crystals, are missing.", "A weaker band lies below the main absorption, and the onset at 1 per μm may be either's.", "The remaining notes are on the crystal's structure and ground state.", "The crystal's relaxation began in space group Fm-3m with 9 atoms in the primitive cell, and didn't keep that symmetry.", "The ground state leaves out spin–orbit coupling, which is strong on Ru, and can change or remove the moments, and with them the order and any gap."]}, "run_times": {"this_property": ["HSE06 single point with band energies (36 atoms, 9 k-points, bands at 7 k-points, spin-polarised): 1.7 min on 32 vCPUs (AMD EPYC).", "r²SCAN+rVV10 single point with independent-particle optics (36 atoms, 64 k-points, 183 empty bands, spin-polarised): 50 min on 32 vCPUs (AMD EPYC).", "r²SCAN+rVV10 single point with independent-particle optics (36 atoms, 64 k-points, 1 k-point for the optics, 65 empty bands, spin-polarised): 13 min on 16 vCPUs (AMD EPYC).", "Together these used 31 vCPU-hours."]}}